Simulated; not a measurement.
{"formula": "Ce2NpO6", "space_group": "P-3m1", "property": "magnetic ground state among collinear orders", "method": {"name": "r²SCAN+U (U = 1 eV on Ce and 1 eV on Np)", "program": "dft", "known_error": "Our tests don't give its error for the magnetic order of a compound of Np or Pu, and it can choose the wrong order, or give one to a crystal that really has none."}, "notes": ["The moments are spins alone, and a site's is that within a sphere whose radius is about 0.4 of its atom's shortest bond.", "The values with spin–orbit coupling rest on a further run, with no atom moved and the spins started along c. All the others leave it out. A small change in an actinide's spin doesn't show that the coupling matters little.", "The moments on neptunium are the spins alone, without the orbital moment, which opposes the spin and is usually as large or larger. The real moments on neptunium, and their order, may be quite different, or they may vanish.", "In our tests on UO₂, CeO₂ and CeF₃, the gap in r²SCAN+U was about 1 to 3 eV too narrow (against the measured gaps in Chen and Kaltsoyannis, J. Phys. Chem. C 126, 11426, 2022; Lukens et al., Chemical Science, 2023; and Itoh et al., Journal of Luminescence, 2009).", "With spin–orbit coupling a gap in r²SCAN+U is usually too narrow, so it needn't be nearer the real one than the gap without."], "caution": "Some of these results are doubtful; see the notes after them.", "structure": {"cell": {"a": 3.847, "c": 9.411}, "sites": [["Ce", "2d", "1/3", "2/3", 0.3332], ["Np", "1a", 0, 0, 0], ["O", "2c", 0, 0, 0.2486], ["O", "2d", "1/3", "2/3", 0.0821], ["O", "2d", "1/3", "2/3", 0.5836]], "relaxed_in": "r²SCAN+U (U = 1 eV on Ce and 1 eV on Np)", "starting_structure": "a guess, made by putting other elements into another crystal's structure, and relaxing or resizing it with learned potentials"}, "values": {"magnetic_order": "ferromagnetic", "kind_of_order_is_decided_in_this_method": false, "net_moment_μB_per_formula_unit": 3.0, "magnetisation_T": 0.29, "site_moments_μB": {"Ce": 0.03, "Np": 2.65}, "with_spin_orbit": {"sizes_of_spin_moments_μB": {"Np": 2.51}, "net_spin_moment_μB_per_formula_unit": 2.86}, "without_it_on_the_same_k_points": {"sizes_of_spin_moments_μB": {"Np": 2.65}, "net_spin_moment_μB_per_formula_unit": 3.0}, "list_of_orders": [{"order": "parallel spins", "energy_meV_per_magnetic_atom": 0}, {"order": "spins opposed in none of the Np–Np pairs at 3.85 Å, none at 6.66 Å and all at 9.41 Å", "energy_meV_per_magnetic_atom": 0.1}, {"order": "spins opposed in 2/3 of the Np–Np pairs at 3.85 Å, 1/3 at 6.66 Å and all at 9.41 Å", "energy_meV_per_magnetic_atom": 3.9}, {"order": "spins opposed in 2/3 of the Np–Np pairs at 3.85 Å, 2/3 at 6.66 Å and none at 9.41 Å", "energy_meV_per_magnetic_atom": 3.9}]}, "ground_state": {"method": "r²SCAN+U", "program": "dft", "energy_above_hull_meV_per_atom": 0}, "notes_on_the_results": {"notes": ["By their coarse meshes of k-points, the list's energies can be several meV off.", "The magnetic order is undecided, since the lowest states are too close to rank with confidence. One of them has opposed spins and no net moment, and the values are for another.", "This is the lowest state found from seven collinear starts. The list's distances and energies, per Np, are from rougher runs with fewer k-points, on the structure relaxed from parallel spins. With the full k-points, and relaxed only where that promised a gain, the best other state lies within 0.1 meV per Np of it. In the rougher runs, an opposed order at +3.9 meV per Np has a gap in r²SCAN+U that is 0.16 eV wider than parallel spins'. The list leaves out further states, from +4.0 up.", "The electrons with a U may settle in several states, and this is the lowest that a search found in this cell. The orbitals with a U have less symmetry than the starting structure, and the atoms were free to follow."]}}